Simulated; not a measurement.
{"formula": "V2AlC", "space_group": "P6_3/mmc", "property": "relaxed structure and ground state", "method": {"name": "B3LYP", "program": "dft", "in_general": "The crystal is relaxed with density functional theory in a plane-wave PAW code, using B3LYP, a hybrid functional that was fitted to molecules, with a fifth of exact exchange, with spin. DFT starts from a learned potential's guess (PET-MAD or PET-OMat) where that lies near the starting structure, and from the starting structure too where the guess goes far. A few collinear magnetic orders are tried wherever a moment survives, and the relaxation keeps the starting symmetry unless such an order lowers it. All this is at 0 K, for perfectly ordered crystals, without zero-point energy, spin–orbit coupling, a Hubbard U or long-range dispersion forces. Here r²SCAN relaxes each crystal first and searches its magnetic orders. B3LYP then relaxes it again on a coarser k-mesh, and its energy is corrected to the usual mesh by the change that r²SCAN shows between the two. In HSE06, where we tested it, that leaves an error of about 2 meV per atom in an insulator, and up to 20 in a metal. Where both functionals give a crystal no moments and a gap of over 0.15 eV, and r²SCAN shows that the coarser mesh displaces its structure, that is corrected in the same way."}, "notes": ["B3LYP began from r²SCAN's result, and ran on a coarser k-mesh. Its energy is corrected to the usual mesh by the change that r²SCAN shows between the two, which in a metal leaves it uncertain by 5 to 20 meV per atom."], "values": {"volume_Å3_per_atom": 11.95, "density_g_per_cm3": 4.9, "band_gap_eV": 0.0, "magnetic_order": "none"}, "structure": {"cell": {"a": 2.914, "c": 12.999}, "sites": [["V", "4f", "1/3", "2/3", 0.585], ["Al", "2c", "1/3", "2/3", 0.25], ["C", "2a", 0, 0, 0]], "relaxed_in": "B3LYP", "starting_structure": "a calculated one from the Materials Project", "before_relaxation": {"space_group": "P6_3/mmc", "cell": {"a": 2.888, "c": 13.105}, "sites": [["V", "4f", "1/3", "2/3", 0.5864], ["Al", "2c", "1/3", "2/3", 0.25], ["C", "2a", 0, 0, 0]]}}, "notes_on_the_results": {"notes": ["Relaxed V₂AlC: space group P6_3/mmc, 8 atoms in the primitive cell, 11.95 Å³ per atom, 4.90 g/cm³", "Neighbours: V has 3 C at 2.01 Å, 3 Al at 2.73 Å and 9 V (3 at 2.78 and 6 at 2.91 Å). Al has 6 V at 2.73 Å and 6 Al at 2.91 Å [anticuboctahedron]. C has 6 V at 2.01 Å [CV₆ octahedron].", "Formation energy: −0.582 eV per atom, from bcc V (space group Im-3m), fcc Al (space group Fm-3m) and graphite (space group P6_3/mmc).", "Magnetism: no moments. No lower state with moments came from a search in r²SCAN, or from a start with high spins in B3LYP.", "r²SCAN had relaxed the crystal to 11.82 Å³ per atom.", "Band gap (B3LYP): none, so it is a metal."]}, "run_times": {"this_calculation": ["r²SCAN single point, 13 runs: from 5 s (8 atoms, 162 k-points) to 14 s (16 atoms, 216 k-points, spin-polarised, light settings) on 4 vCPUs, summing to 2.1 min.", "r²SCAN relaxation, 2 runs (8 atoms): 13 s (1,156 k-points, 5 steps) and 20 s (507 k-points, 6 steps) on 4 vCPUs (Intel Xeon).", "B3LYP single point, 3 runs (8 atoms, 162 k-points): from 33 s to 1.7 min (spin-polarised) on 16 vCPUs, summing to 3.5 min.", "B3LYP relaxation (8 atoms, 162 k-points, 5 steps): 67 s on 16 vCPUs (AMD EPYC).", "Together these used 84 vCPU-minutes."]}}